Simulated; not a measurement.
{"formula": "Sr2Ni(PO4)2", "space_group": "P2_1/c", "property": "surface energy and band edges", "of": {"face": "(1 0 0)", "termination": "half a plane of Sr2O2, with PO at 1.42 Å beneath it as cut"}, "method": {"name": "r²SCAN+U (U = 2.4 eV on Ni) on a slab, with HSE06 for the band edges that are marked so", "program": "dft", "known_error": "Magnets with a gap are untested, and on ten faces of other crystals ionisation energies were on average 0.8 eV too low in r²SCAN and 0.4 eV off in HSE06, and up to 1.7 and 1.1 too low. No slab in those tests had a U."}, "notes": ["The slab was started in the crystal's magnetic order, and no other was tried at the face.", "The band edges are the crystal's own, and leave out the face's states in the gap.", "The moments are sizes, for each element's outermost atoms, however deep those lie. Each is within a sphere whose radius is about 0.4 of its atom's shortest bond, so a change in that bond at the face changes the value by that alone.", "The cut leaves half of one plane on each side, and a face that ends in a whole plane can have very different values.", "The cut breaks 17.8 Sr–O (2.54 to 2.91 Å) and 4.4 Ni–O (2.09 Å) bonds per nm², for the two new faces together.", "With a U, the d or f electrons at a face may have several states, and no other was sought.", "The slab is bare and stoichiometric. A learned potential (PET-OMat) chose its cut and starting positions, from which r²SCAN+U relaxed it, with its middle held. A reconstruction may have been missed.", "The remaining notes are on the crystal's structure and ground state.", "In our tests on oxides of divalent Mn or Ni, the gap in r²SCAN with a U was mostly too narrow, by up to 1.8 eV.", "r²SCAN+U can choose the wrong magnetic order, or give one to a crystal that really has none."], "caution": "Some of these results are doubtful; see the notes after them.", "values": {"surface_energy_J_per_m2": 0.85, "ionisation_energy_eV": 5.17, "electron_affinity_eV": 1.14, "ionisation_energy_hse06_eV": 5.91, "electron_affinity_hse06_eV": 0.59, "gap_at_face_eV": 3.67, "filled_surface_states_above_valence_top_eV": 0.16, "empty_surface_states_below_conduction_bottom_eV": 0.19, "tensile_surface_stress_averaged_over_directions_N_per_m": 0.6, "outer_atoms_move_out_from_slab_middle_A": {"Sr": -0.23, "O": 0.08}, "moment_within_spheres_of_topmost_atoms_μB": {"Ni": 1.67}, "their_moment_within_spheres_in_the_crystal_μB": {"Ni": 1.72}}, "structure": {"cell": {"a": 11.69, "b": 9.978, "c": 9.029, "beta": 97.47}, "sites": [["Sr", "4e", 0.153, 0.1495, 0.6662], ["Sr", "4e", 0.189, 0.727, 0.3382], ["Sr", "4e", 0.494, 0.6155, 0.6957], ["Ni", "2a", 0, 0, 0], ["Ni", "4e", 0.3244, 0.1094, 0.3739], ["P", "4e", 0.043, 0.0678, 0.2889], ["P", "4e", 0.2873, 0.0739, 0.9911], ["P", "4e", 0.374, 0.6011, 0.0625], ["O", "4e", 0.0215, 0.1558, 0.1428], ["O", "4e", 0.0562, 0.5767, 0.7298], ["O", "4e", 0.0633, 0.5824, 0.1308], ["O", "4e", 0.1515, 0.1172, 0.3873], ["O", "4e", 0.1651, 0.0203, 0.9343], ["O", "4e", 0.2948, 0.7073, 0.1155], ["O", "4e", 0.296, 0.1296, 0.1494], ["O", "4e", 0.3152, 0.1882, 0.8846], ["O", "4e", 0.3441, 0.045, 0.6025], ["O", "4e", 0.3572, 0.6019, 0.8883], ["O", "4e", 0.3737, 0.5384, 0.4701], ["O", "4e", 0.4985, 0.6321, 0.1322]], "relaxed_in": "r²SCAN+U (U = 2.4 eV on Ni)", "starting_structure": "a measured one from the Crystallography Open Database", "slab": {"atoms": 156, "thickness_A": 23.2, "surface_cell": {"a": 9.03, "b": 9.98, "gamma": 90.0}}}, "ground_state": {"method": "r²SCAN+U", "program": "dft", "energy_above_hull_meV_per_atom": 0, "magnetic_order": "ferrimagnetic", "kind_of_order_is_decided_in_this_method": false}, "notes_on_the_results": {"notes": ["The lowest of the face's empty states lies only 1.33 eV under the vacuum level, and so may reach well outside the face.", "The surface stress isn't converged with thickness: a thinner slab gives 0.8 N/m.", "Another cut of this face gives 0.8 J/m², as the mean of its two sides.", "The remaining notes are on the crystal's structure and ground state.", "The magnetic order is undecided, since the lowest states are too close to rank with confidence.", "The gap depends on the order: in r²SCAN+U and on the same k-points, another state, with opposed spins and no net moment, has a gap that is 0.06 eV wider."]}, "run_times": {"this_property": ["The learned potential PET-OMat, first guess at the structure, which DFT may not use (78 atoms): 17 s on 4 vCPUs (AMD EPYC).", "The learned potential PET-OMat, screening and relaxations of candidate slabs, 5 runs: from 12 s (at most 96 atoms) to 26 min (at most 200 atoms, 9 faces) on 16 vCPUs, summing to 44 min.", "r²SCAN+U relaxation in a fixed cell, 8 runs (4 k-points, spin-polarised, cell with vacuum): from 73 s (78 atoms, 5 steps) to 30 min (234 atoms, 10 steps) on 16 vCPUs (Intel Xeon), summing to 79 min.", "r²SCAN+U single point, 17 runs (spin-polarised): from 56 s (78 atoms, 3×3×3 k-mesh) to 28 min (234 atoms, 6 k-points, cell with vacuum) on 16 vCPUs (Intel Xeon), summing to 1.8 h.", "r²SCAN+U single point (234 atoms, 24 k-points, spin-polarised, cell with vacuum): 46 min on 32 vCPUs (Intel Xeon).", "r²SCAN+U single point with band energies, 6 runs (spin-polarised): from 23 s (78 atoms, 6 k-points, bands at 1 k-point) to 27 min (234 atoms, 6 k-points, bands at 12 k-points, cell with vacuum) on 16 vCPUs (Intel Xeon), summing to 70 min.", "HSE06 single point with band energies (78 atoms, 4 k-points, bands at 1 k-point, spin-polarised): 1.8 min on 32 vCPUs (Intel Xeon).", "HSE06 single point, 3 runs (4 k-points, spin-polarised, cell with vacuum): from 9.8 min (78 atoms) to 23 min (156 atoms) on 16 vCPUs (Intel Xeon), summing to 54 min.", "Together these used 121 vCPU-hours.", "These runs were for 5 cuts of its faces together."]}}